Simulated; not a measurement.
{"formula": "CaMnInCl5", "space_group": "C2/c", "property": "relaxed structure and formation energy", "method": {"name": "r²SCAN+U+rVV10 (U = 1.7 eV on Mn)", "program": "dft", "known_error": "On oxides and halides with a U in our tests, it missed measured formation enthalpies by 0.03 eV per atom and volumes by 2% on average. Its competing phases and elements may have used any of our builds. Put on one zero, their energies agreed within 0.13 meV per atom in nine of ten, but about one magnetic run in fifty ended in another state."}, "notes": ["A learned potential took the relaxation's first steps, and DFT finished it. No distortion of lower symmetry was looked for, except any that an order of spins or orbitals brings, so the crystal may be unstable against one.", "The hull is built from a list of measured and predicted phases of these elements, in the same method. Most of those were relaxed by a learned potential and then loosely by DFT, which in a few left the potential's cell as it was.", "The energies of the metals with a U, and of O₂, F₂ and Cl₂, each have a shift that is fitted to measured formation enthalpies.", "A label such as Cl1 counts that element's sites, in the structure's order.", "The formation energy is relative to fcc Ca, Mn's fitted energy, fcc In and Cl₂'s fitted energy.", "Our list of phases has no other structure of this formula, so none was compared.", "In our tests on five chlorides and bromides, the gap in r²SCAN with a U was up to 1.5 eV too narrow.", "r²SCAN+U+rVV10 can choose the wrong magnetic order, or give one to a crystal that really has none."], "caution": "Some of these results are doubtful; see the notes after them.", "values": {"formation_energy_eV_per_atom": -1.82, "energy_above_hull_meV_per_atom": 63, "band_gap_eV": 3.79, "gap_is_direct": false, "least_direct_gap_eV": 3.83, "density_g_per_cm3": 2.77, "volume_Å3_per_atom": 29.01, "magnetic_order": "antiferromagnetic", "kind_of_order_is_decided_in_this_method": false, "net_moment_μB_per_formula_unit": 0.0, "dimensions_of_bonding": 3, "is_polar": false, "nearest_neighbours_Å": {"Mn–Cl": 2.38, "Ca–Cl": 2.64, "In–Cl": 2.92}, "neighbours": {"Ca": "6 Cl (2 at 2.64 and 4 at 2.76 Å) [CaCl₆ octahedron, angles 82 to 98°]", "Mn": "4 Cl at 2.38 Å [MnCl₄ tetrahedron, angles 101 to 115°]", "In": "5 Cl (1 at 2.92, 2 at 3.10 and 2 at 3.42 Å) [2 more Cl at 3.66 Å]", "Cl1": "2 Ca at 2.64 Å (130° apart) and 1 In at 2.92 Å", "Cl2": "1 Mn at 2.38 Å, 1 Ca at 2.76 Å and 1 In at 3.10 Å", "Cl3": "1 Mn at 2.38 Å, 1 Ca at 2.76 Å and 1 In at 3.42 Å"}, "lowest_mixture_of_other_formulas": [{"formula": "MnInCl3", "space_group": "Pnma", "share_of_atoms": 0.625, "formation_energy_eV_per_atom": -1.373, "structure_is_by_analogy": true}, {"formula": "CaCl2", "space_group": "Pbca", "share_of_atoms": 0.375, "formation_energy_eV_per_atom": -2.734, "structure_is_by_analogy": true}], "energy_above_that_mixture_meV_per_atom": 63}, "structure": {"cell": {"a": 8.765, "b": 11.9, "c": 9.586, "beta": 111.79}, "sites": [["Ca", "4a", 0, 0, 0], ["Mn", "4e", 0, 0.3207, 0.25], ["In", "4e", 0, 0.6603, 0.25], ["Cl", "4e", 0, 0.906, 0.25], ["Cl", "8f", 0.1252, 0.2063, 0.1193], ["Cl", "8f", 0.1853, 0.428, 0.4507]], "relaxed_in": "r²SCAN+U+rVV10 (U = 1.7 eV on Mn)", "before_relaxation": {"source": "a calculated one from the Alexandria database", "space_group": "C2/c", "cell": {"a": 9.068, "b": 12.127, "c": 9.941, "beta": 113.81}, "sites": [["Ca", "4a", 0, 0, 0], ["Mn", "4e", 0, 0.3169, 0.25], ["In", "4e", 0, 0.6666, 0.25], ["Cl", "4e", 0, 0.9143, 0.25], ["Cl", "8f", 0.1165, 0.2066, 0.1217], ["Cl", "8f", 0.183, 0.434, 0.4306]]}}, "notes_on_the_results": {"notes": ["The lowest orders that were compared lie within 1 meV per magnetic atom of each other, so in this method the crystal would order only below about 10 K, if at all, unless other pairs of spins couple more strongly.", "Through its 6 Cl, Ca shares edges with 2 In, and corners with 2 Ca (Ca–Cl–Ca 130°), 4 Mn and 2 In. Through its 4 Cl, Mn shares an edge with 1 In, and corners with 4 Ca and 2 In. Through its 5 Cl, In shares edges with 2 Ca and 1 Mn, and corners with 2 Ca and 2 Mn.", "The CaCl₂ in the mixture lies 10 meV per atom below a measured form, which is in space group Pnnm (COD 1011280).", "The magnetic order is undecided, since the lowest states are too close to rank with confidence.", "The gap depends on the order: in r²SCAN+U+rVV10 and on the same k-points, another state, with a net moment of 5.0 μB per formula unit, has a gap that is 0.06 eV narrower.", "Occupations of the d shells' natural orbitals, out of 1 for each spin, with U = 1.7 eV on Mn: Mn, majority 1.00 × 3, 0.99 × 2 and minority 0.08, 0.07, 0.06, 0.04, 0.03.", "The band gap is indirect, from Γ to a point near k = (0.32, 0, −0.36). At their nearest, the two edges' k-points lie 0.28 Å⁻¹ apart. The least direct gap lies at a point near k = (0.25, 0, −0.29). Here k is in the reciprocal axes of the conventional cell."]}, "run_times": {"relaxation_and_ground_state": ["The learned potential PET-OMat, first guess at the structure, which DFT may not use (16 atoms): 10 s on 4 vCPUs (Intel Xeon).", "r²SCAN+U+rVV10 single point, 16 runs (spin-polarised): from 4 s to 43 s (both of those: 16 atoms, 3×3×3 k-mesh, light settings) on 16 vCPUs, summing to 3.0 min.", "r²SCAN+U+rVV10 relaxation, 3 runs (16 atoms, spin-polarised): from 11 s (3×3×3 k-mesh, 7 steps) to 44 s (100 k-points, 2 steps) on 16 vCPUs, summing to 81 s.", "r²SCAN+U+rVV10 single point with band energies, 3 runs (16 atoms, 100 k-points, spin-polarised): from 18 s (bands at 25 k-points) to 59 s (bands at 56 k-points) on 16 vCPUs, summing to 2.0 min.", "Together these used 1.7 vCPU-hours."]}}